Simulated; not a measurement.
{"formula": "Na5SrCl7", "space_group": "Cmcm", "property": "Bader charges", "method": {"name": "r²SCAN, with Bader's analysis of the density", "program": "our DFT code", "known_error": "In our tests on over 100 crystals, our DFT code's and VASP's mean charges of an element differed by 0.01 e in the median, and by about 0.3 e at most, in perchlorates, where our DFT code's match a calculation with all the electrons."}, "notes": ["A Bader charge is not an oxidation state: in a salt it's usually smaller, and in an alloy it also counts how the atoms share the space.", "Our own script averages the atoms' charges, and gives any maximum of the density on a bond between two like atoms of a non-metal or metalloid to those atoms.", "The remaining notes are on the crystal's structure and ground state.", "The gap of a halide in r²SCAN is typically 25 to 35% too narrow, by our tests."], "structure": {"cell": {"a": 3.998, "b": 13.071, "c": 23.345}, "sites": [["Na", "4a", 0, 0, 0], ["Na", "8f", 0, 0.2758, 0.0713], ["Na", "8f", 0, 0.4582, 0.6435], ["Sr", "4c", 0, 0.7948, 0.25], ["Cl", "4c", 0, 0.4532, 0.25], ["Cl", "8f", 0, 0.0933, 0.6114], ["Cl", "8f", 0, 0.1867, 0.1767], ["Cl", "8f", 0, 0.3646, 0.5361]], "relaxed_in": "r²SCAN", "starting_structure": "a calculated one from the Alexandria database"}, "values": {"mean_charges_e": {"Na": 0.88, "Sr": 1.64, "Cl": -0.86}, "mean_basin_volumes_Å3": {"Na": 9.1, "Sr": 18.9, "Cl": 34.4}}, "ground_state": {"method": "r²SCAN", "program": "our DFT code", "energy_above_hull_meV_per_atom": 13, "magnetic_order": "none"}, "run_times": {"this_property": ["Our DFT code, r²SCAN single point with Bader charges (26 atoms, 80 k-points): 16 s on 16 vCPUs (Intel Xeon)."]}}